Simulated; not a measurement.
{"formula": "LaNiPdAl", "space_group": "R3m", "property": "relaxed structure and formation energy", "method": {"name": "r²SCAN", "program": "dft", "known_error": "On alloys and other crystals with few anions or none in our tests, it missed measured formation enthalpies by 0.05 eV per atom and volumes by 1.5% on average. Its competing phases and elements may have used any of our builds. Put on one zero, their energies agreed within 0.13 meV per atom in nine of ten, but about one magnetic run in fifty ended in another state."}, "notes": ["A learned potential took the relaxation's first steps, and DFT finished it. No distortion of lower symmetry was looked for, except any that an order of spins or orbitals brings, so the crystal may be unstable against one.", "The hull is built from a list of measured and predicted phases of these elements, in the same method. Most of those were relaxed by a learned potential and then loosely by DFT, which in a few left the potential's cell as it was.", "In our tests the cohesive energies of 22 transition metals missed by 0.4 eV per atom on average, and a compound carries its elements' errors in proportion.", "The states at the Fermi level are averaged over about 0.1 eV.", "Our list of phases has no other structure of this formula, so none was compared."], "values": {"formation_energy_eV_per_atom": -0.679, "energy_above_hull_meV_per_atom": 81, "cohesive_energy_eV_per_atom": 4.75, "band_gap_eV": 0.0, "states_at_fermi_level_per_eV_per_atom": 0.58, "unenhanced_sommerfeld_coefficient_mJ_per_K2_per_mol_of_atoms": 1.37, "density_g_per_cm3": 6.96, "volume_Å3_per_atom": 19.73, "magnetic_order": "none", "dimensions_of_bonding": 3, "is_polar": true, "nearest_neighbours_Å": {"Ni–Al": 2.51, "Pd–Al": 2.55, "La–Ni": 3.0}, "neighbours": {"La": "4 Ni (1 at 3.00 and 3 at 3.16 Å), 4 Pd (1 at 3.03 and 3 at 3.14 Å) and 6 Al (3 at 3.44 and 3 at 3.58 Å)", "Ni": "3 Al at 2.51 Å, 3 Pd at 2.69 Å and 4 La (1 at 3.00 and 3 at 3.16 Å)", "Pd": "3 Al at 2.55 Å, 3 Ni at 2.69 Å and 4 La (1 at 3.03 and 3 at 3.14 Å)", "Al": "3 Ni at 2.51 Å, 3 Pd at 2.55 Å and 6 La (3 at 3.44 and 3 at 3.58 Å) [distorted icosahedron]"}, "lowest_mixture_of_other_formulas": [{"formula": "NiAl", "space_group": "Pm-3m", "share_of_atoms": 0.5, "formation_energy_eV_per_atom": -0.676, "structure_is_from": "the Materials Project"}, {"formula": "LaPd", "space_group": "Cmcm", "share_of_atoms": 0.5, "formation_energy_eV_per_atom": -0.844, "structure_is_from": "the Materials Project"}], "energy_above_that_mixture_meV_per_atom": 81}, "structure": {"cell": {"a": 4.282, "c": 14.912}, "sites": [["La", "3a", 0, 0, 0], ["Ni", "3a", 0, 0, 0.2012], ["Pd", "3a", 0, 0, 0.7969], ["Al", "3a", 0, 0, 0.5067]], "relaxed_in": "r²SCAN", "before_relaxation": {"source": "a calculated one from the Alexandria database", "space_group": "R3m", "cell": {"a": 4.319, "c": 14.835}, "sites": [["La", "3a", 0, 0, 0], ["Ni", "3a", 0, 0, 0.2019], ["Pd", "3a", 0, 0, 0.7958], ["Al", "3a", 0, 0, 0.5063]]}}, "notes_on_the_results": {"notes": ["The formation energy is relative to double hcp La, ferromagnetic fcc Ni, fcc Pd (ferromagnetic in r²SCAN, unlike the real metal; the moments lower that metal by about 10 meV per Pd atom) and fcc Al.", "No lower state came from starting with parallel or opposed spins."]}, "run_times": {"relaxation_and_ground_state": ["The learned potential PET-OMat, first guess at the structure, which DFT may not use (4 atoms): 11 s on 4 vCPUs (AMD EPYC).", "r²SCAN single point, 8 runs: from 7 s (4 atoms, 8×8×8 k-mesh, light settings) to 43 s (8 atoms, 224 k-points, spin-polarised, light settings) on 4 vCPUs (Intel Xeon), summing to 2.3 min.", "r²SCAN single point (8 atoms, 256 k-points, spin-polarised, light settings): 20 s on 16 vCPUs (Intel Xeon).", "r²SCAN relaxation (4 atoms, 675 k-points, 5 steps): 18 s on 4 vCPUs (Intel Xeon).", "r²SCAN relaxation (4 atoms, 3,125 k-points, 6 steps): 25 s on 16 vCPUs (Intel Xeon).", "r²SCAN single point with band energies (4 atoms, 675 k-points, bands at 292 k-points): 25 s on 4 vCPUs (Intel Xeon).", "Together these used 25 vCPU-minutes."]}}